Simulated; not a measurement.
{"material": "amorphous SiO₂/largely crystalline HfO₂ with an oxide layer of 50% Dy and 50% Mg", "family": "dipole layers between amorphous silica and largely crystalline hafnia", "design": {"dopant": "Mg", "codopant": "Dy", "share": 50}, "added_cations_1e14_per_cm2": {"Dy": 3.63, "Mg": 3.63}, "method": "Learned potentials made this structure. NEP89 quenched the two films, and PET-MAD relaxed them, and then, with every mass set to 25 u, melted the middle of the stack at 5000 K, held it at 3200 K for 4.5 ps, cooled it to 1400 K in 9 ps and then to 100 K, and relaxed it. r²SCAN in our DFT code at 500 eV (PAW, Γ point, dipole correction) then relaxed it for up to 12 steps, towards 0.12 eV/Å. Atoms tagged 0 stayed where the potentials put them, and those tagged 2 moved as one body. The undoped stacks' and crystalline oxides' values were calculated beforehand in our DFT code, with the same PAW files. A threshold shift is the vacuum step of a blank, which is the same stack with a layer of HfO₂, less this stack's. The learned potential is poor for open 4f shells, so it melted Y in place of Dy, and only the DFT relaxation tells the two apart. There Dy is trivalent, with its 4f electrons held in the core, so their levels are left out of the gap.", "check_against_measurements": "This method missed its check: for six elements, differences between mean shifts were 0.32 V off, where 0.25 was allowed and predicting no change gives 0.44. That supports a large change's direction, and not its size. The other quantities are unchecked. Measured with Dy alone, in other stacks: about −0.25 V from a 1 nm cap, of which an unknown share reached the interface (Van Elshocht et al., Journal of Vacuum Science and Technology B 27, 209, 2009).", "limits": "There is no silicon channel, gate metal or fixed charge, and the layer was put at the interface by hand. The potentials have no explicit long-range electrostatics. PET-MAD's energies favour large dipoles more than r²SCAN's do, so it probably exaggerates differences between layers. The slab's free faces can set its gap. The melt's height is fixed by an assumed volume for each oxide, which the added thickness mostly repeats.", "note": "This is one small glass. Its step scatters from glass to glass by 0.6 to 1.2 V, depending on the layer, so only the mean of many is a prediction. A state's shares are as our DFT code divides it among the atoms, and another division would give other shares.", "caution": "Some of these results are doubtful; see the notes after them.", "zero_of_the_shifts": "The blank only adds HfO₂ to HfO₂, which should shift nothing, yet its vacuum step lies 0.26 ± 0.05 V from that of the stack with no layer, for an unknown cause. So the zero of these shifts is unsure by about that much, and those from the blank were mostly more negative than the measured ones.", "threshold_shift_of_all_cells_V": {"mean": -0.388, "standard_error": 0.078, "cells": 128, "mean_from_the_stack_with_no_layer": -0.124}, "r2SCAN": {"vacuum_step_hafnia_less_silica_eV": 0.057, "slab_gap_eV": 4.087, "highest_filled_state_shares": {"Si": 0.0, "O": 0.95, "Hf": 0.05, "Mg": 0.0, "Dy": 0.0}, "lowest_empty_state_shares": {"Si": 0.21, "O": 0.69, "Hf": 0.03, "Mg": 0.05, "Dy": 0.02}, "threshold_shift_V": -2.149, "largest_force_left_eV_per_angstrom": 0.106, "dopants": {"Dy": {"effective_coordination_number": 5.94, "oxygen_bond_angstrom": 2.317, "share_of_its_oxygens_on_Si": 0.48, "share_of_its_oxygens_on_Hf": 0.57}, "Mg": {"effective_coordination_number": 3.95, "oxygen_bond_angstrom": 2.023, "share_of_its_oxygens_on_Si": 0.47, "share_of_its_oxygens_on_Hf": 0.53}}, "Si_O_Si_bridges": 42, "oxygens_on_one_Si": 12, "O_O_bonds": 0}, "structure_from_the_learned_potentials": {"cell_angstrom": [10.5, 10.5, 29.0], "elements": "Si O Si Si Si O O O O Si O O Si O O O O O Si O O Si O O Si Si O Si O Si O O O O Si O O Si O Si O O O Si Si O Si Si Si O Si O O O Si O O O O O O O O Si O O O O O Si O O O Hf Hf Hf Hf Hf Hf O Hf O Hf O O O O O Hf Hf O O O O Hf O O O Hf O O O O O Hf O O O O Hf Hf Hf Hf O O O O O O O O Hf O Hf O O O Hf O O O O Hf O O O O Hf O Hf O O Hf O Mg O O Dy O O Mg Dy O O O O Dy Dy O Mg O Mg", "tags": "111101100011101111100011001001100010010001111001001111000110010000110111121221211111212122211222211112121211212212112211112112211122112222221222111111111111111111", "positions_angstrom": [[8.765, 8.682, 11.955], [10.197, 9.061, 12.623], [6.216, 7.61, 11.943], [2.603, 7.882, 9.714], [8.864, 7.868, 6.651], [0.04, 1.596, 11.798], [0.167, 4.112, 12.62], [5.533, 2.681, 6.988], [7.373, 4.471, 6.348], [2.384, 2.802, 9.204], [0.426, 8.862, 18.522], [9.094, 3.607, 10.619], [5.343, 4.812, 12.094], [10.433, 10.126, 8.879], [3.384, 9.336, 9.816], [8.638, 1.172, 10.065], [9.1, 8.213, 10.464], [3.22, 1.565, 9.941], [7.96, 7.394, 9.654], [9.747, 3.645, 5.699], [7.304, 3.575, 8.792], [9.928, 2.061, 6.079], [7.792, 7.462, 12.605], [6.792, 4.333, 12.598], [4.35, 5.27, 9.108], [6.373, 3.944, 7.498], [1.728, 7.619, 11.087], [0.784, 9.171, 7.867], [3.167, 4.187, 8.989], [2.982, 3.667, 13.987], [0.151, 6.669, 13.184], [6.188, 0.344, 5.969], [8.029, 0.079, 7.815], [1.421, 7.861, 8.552], [0.972, 2.966, 11.918], [2.064, 2.247, 7.74], [4.922, 0.519, 8.322], [6.14, 10.424, 12.263], [10.311, 8.581, 6.73], [8.949, 4.845, 6.481], [3.718, 6.763, 9.187], [2.204, 8.463, 13.469], [5.255, 6.429, 12.323], [8.558, 4.419, 9.342], [4.2, 0.279, 9.75], [1.906, 10.106, 7.183], [2.13, 1.106, 6.607], [9.064, 2.117, 11.306], [5.07, 1.144, 6.822], [5.334, 5.141, 7.839], [10.334, 2.034, 16.095], [5.554, 8.917, 12.624], [5.39, 0.31, 10.877], [8.182, 5.837, 10.051], [7.746, 10.481, 6.209], [3.649, 1.097, 6.023], [9.071, 6.394, 5.976], [5.125, 4.765, 10.47], [4.225, 4.108, 13.01], [9.815, 1.931, 7.708], [0.899, 1.515, 5.608], [2.217, 2.586, 12.907], [9.45, 4.824, 8.038], [9.256, 0.728, 8.647], [8.181, 7.773, 8.136], [7.981, 8.925, 5.769], [3.178, 2.607, 15.177], [8.275, 2.105, 12.708], [8.751, 1.072, 5.492], [1.035, 7.862, 12.58], [6.526, 7.792, 10.34], [1.303, 3.208, 10.326], [3.744, 6.524, 17.911], [7.138, 9.33, 23.079], [3.564, 8.3, 14.95], [8.888, 6.745, 21.98], [5.386, 1.494, 21.978], [3.706, 5.018, 19.327], [5.386, 6.743, 21.981], [8.648, 4.917, 14.519], [7.24, 5.23, 19.246], [6.045, 0.946, 13.448], [5.646, 3.012, 17.592], [3.955, 4.157, 17.33], [1.885, 0.124, 23.449], [5.479, 4.025, 19.449], [0.141, 5.337, 21.501], [1.926, 6.473, 19.85], [0.137, 9.332, 23.08], [1.886, 6.744, 21.985], [0.133, 0.086, 21.496], [1.837, 0.947, 19.772], [8.882, 1.308, 19.905], [3.635, 0.081, 21.494], [0.137, 4.08, 23.082], [7.138, 2.607, 21.69], [1.884, 2.93, 23.505], [5.404, 6.541, 19.856], [9.149, 7.74, 18.081], [6.676, 1.206, 17.574], [8.936, 6.62, 19.775], [8.888, 8.181, 23.507], [10.467, 1.269, 17.518], [5.386, 0.122, 23.45], [5.217, 7.96, 18.349], [0.138, 7.862, 21.69], [6.035, 2.816, 15.512], [5.396, 1.45, 19.914], [8.885, 0.123, 23.454], [3.758, 0.355, 19.29], [8.888, 1.494, 21.979], [3.637, 9.33, 23.078], [10.462, 0.26, 19.216], [1.886, 8.184, 23.508], [7.099, 7.168, 17.855], [5.337, 8.816, 16.48], [7.139, 0.08, 21.494], [3.636, 7.856, 21.692], [8.541, 9.567, 18.667], [3.272, 9.034, 18.504], [2.171, 7.43, 16.091], [7.129, 0.384, 19.332], [0.136, 2.614, 21.687], [7.486, 3.32, 14.29], [0.556, 3.47, 16.256], [7.138, 7.857, 21.691], [8.884, 5.372, 23.451], [1.928, 7.583, 18.126], [6.994, 4.458, 17.444], [3.871, 1.504, 17.681], [5.387, 2.93, 23.504], [3.633, 5.329, 21.498], [0.198, 4.944, 19.429], [5.595, 9.525, 19.419], [7.134, 5.331, 21.496], [3.636, 2.607, 21.691], [5.385, 5.371, 23.454], [3.635, 4.078, 23.081], [8.888, 2.931, 23.507], [1.884, 1.496, 21.976], [1.925, 3.94, 19.042], [5.387, 8.181, 23.505], [7.137, 4.078, 23.079], [1.886, 5.373, 23.461], [2.458, 2.895, 17.156], [7.589, 9.658, 15.016], [0.284, 6.179, 17.779], [5.736, 0.428, 15.629], [4.891, 6.793, 15.006], [9.178, 7.358, 16.107], [2.384, 1.012, 14.414], [0.151, 5.654, 15.392], [7.814, 10.009, 12.067], [2.356, 5.002, 14.655], [8.822, 2.1, 15.407], [0.521, 0.989, 14.989], [9.092, 0.334, 14.037], [7.038, 7.589, 15.539], [8.947, 4.111, 19.337], [3.712, 5.612, 16.056], [3.735, 10.253, 14.904], [9.209, 5.361, 12.623]]}, "structure_after_r2SCAN": {"cell_angstrom": [10.5, 10.5, 29.0], "elements": "Si O Si Si Si O O O O Si O O Si O O O O O Si O O Si O O Si Si O Si O Si O O O O Si O O Si O Si O O O Si Si O Si Si Si O Si O O O Si O O O O O O O O Si O O O O O Si O O O Hf Hf Hf Hf Hf Hf O Hf O Hf O O O O O Hf Hf O O O O Hf O O O Hf O O O O O Hf O O O O Hf Hf Hf Hf O O O O O O O O Hf O Hf O O O Hf O O O O Hf O O O O Hf O Hf O O Hf O Mg O O Dy O O Mg Dy O O O O Dy Dy O Mg O Mg", "tags": "111101100011101111100011001001100010010001111001001111000110010000110111121221211111212122211222211112121211212212112211112112211122112222221222111111111111111111", "positions_angstrom": [[8.822, 8.804, 11.923], [10.276, 9.22, 12.525], [6.268, 7.671, 11.939], [2.63, 7.902, 9.676], [8.864, 7.868, 6.651], [0.059, 1.704, 11.835], [0.176, 4.239, 12.575], [5.533, 2.681, 6.988], [7.373, 4.471, 6.348], [2.384, 2.802, 9.204], [0.968, 9.158, 18.202], [9.152, 3.645, 10.557], [5.552, 4.881, 11.994], [10.433, 10.126, 8.879], [3.39, 9.355, 9.754], [8.69, 1.206, 10.067], [9.156, 8.218, 10.467], [3.207, 1.562, 9.942], [7.99, 7.435, 9.663], [9.747, 3.645, 5.699], [7.304, 3.575, 8.792], [9.928, 2.061, 6.079], [7.848, 7.583, 12.605], [7.061, 4.618, 12.5], [4.35, 5.27, 9.108], [6.373, 3.944, 7.498], [1.784, 7.681, 11.039], [0.784, 9.171, 7.867], [3.167, 4.187, 8.989], [3.222, 3.76, 13.826], [0.319, 6.844, 13.088], [6.188, 0.344, 5.969], [8.029, 0.079, 7.815], [1.421, 7.861, 8.552], [1.0, 3.086, 11.891], [2.064, 2.247, 7.74], [4.922, 0.519, 8.322], [6.179, 10.492, 12.207], [10.311, 8.581, 6.73], [8.949, 4.845, 6.481], [3.718, 6.763, 9.187], [2.359, 8.736, 13.301], [5.255, 6.492, 12.138], [8.546, 4.448, 9.332], [4.196, 0.285, 9.737], [1.906, 10.106, 7.183], [2.13, 1.106, 6.607], [9.083, 2.198, 11.29], [5.07, 1.144, 6.822], [5.334, 5.141, 7.839], [10.712, 2.336, 15.853], [5.584, 8.973, 12.634], [5.397, 0.288, 10.822], [8.164, 5.871, 10.022], [7.746, 10.481, 6.209], [3.649, 1.097, 6.023], [9.071, 6.394, 5.976], [5.227, 4.757, 10.392], [4.525, 4.045, 12.884], [9.815, 1.931, 7.708], [0.899, 1.515, 5.608], [2.337, 2.775, 12.758], [9.45, 4.824, 8.038], [9.256, 0.728, 8.647], [8.181, 7.773, 8.136], [7.981, 8.925, 5.769], [3.391, 2.695, 15.008], [8.28, 2.23, 12.677], [8.751, 1.072, 5.492], [1.157, 8.072, 12.508], [6.586, 7.903, 10.344], [1.27, 3.23, 10.274], [4.255, 6.749, 17.587], [7.689, 9.686, 22.732], [4.009, 8.435, 14.585], [9.439, 7.102, 21.633], [5.936, 1.85, 21.631], [4.165, 5.306, 19.034], [5.936, 7.099, 21.634], [8.821, 5.322, 14.481], [7.724, 5.556, 18.907], [6.003, 1.058, 13.315], [6.092, 3.209, 17.473], [4.375, 4.31, 17.118], [2.435, 0.481, 23.102], [5.966, 4.376, 19.207], [0.692, 5.693, 21.154], [2.454, 6.78, 19.507], [0.688, 9.689, 22.733], [2.436, 7.1, 21.638], [0.684, 0.442, 21.149], [2.403, 1.262, 19.412], [9.438, 1.622, 19.56], [4.185, 0.438, 21.147], [0.688, 4.436, 22.735], [7.688, 2.963, 21.343], [2.435, 3.287, 23.158], [5.93, 6.877, 19.535], [9.676, 8.07, 17.747], [7.213, 1.464, 17.249], [9.475, 6.947, 19.443], [9.438, 8.538, 23.16], [11.076, 1.621, 17.267], [5.936, 0.479, 23.104], [5.695, 8.222, 18.027], [0.688, 8.219, 21.343], [6.296, 3.043, 15.332], [5.932, 1.808, 19.514], [9.435, 0.479, 23.108], [4.307, 0.579, 18.987], [9.438, 1.851, 21.633], [4.188, 9.686, 22.731], [11.015, 0.548, 18.925], [2.437, 8.54, 23.162], [7.605, 7.44, 17.537], [5.677, 8.943, 16.115], [7.689, 0.436, 21.147], [4.186, 8.212, 21.346], [9.105, 9.9, 18.312], [3.786, 9.262, 18.251], [2.666, 7.571, 15.768], [7.696, 0.678, 18.987], [0.687, 2.97, 21.34], [7.789, 3.629, 14.278], [0.886, 3.789, 15.968], [7.688, 8.213, 21.344], [9.434, 5.728, 23.105], [2.437, 7.851, 17.774], [7.441, 4.661, 17.161], [4.434, 1.627, 17.31], [5.937, 3.287, 23.157], [4.183, 5.686, 21.151], [0.661, 5.269, 19.119], [6.141, 9.835, 19.028], [7.685, 5.687, 21.149], [4.186, 2.964, 21.344], [5.935, 5.728, 23.107], [4.186, 4.435, 22.735], [9.439, 3.287, 23.16], [2.434, 1.852, 21.629], [2.373, 4.223, 18.784], [5.938, 8.538, 23.158], [7.687, 4.434, 22.733], [2.437, 5.73, 23.114], [2.856, 3.037, 16.994], [7.855, 9.868, 14.795], [0.763, 6.488, 17.459], [5.917, 0.659, 15.494], [5.362, 6.892, 14.715], [9.675, 7.72, 15.795], [2.627, 1.092, 14.226], [0.524, 5.899, 15.194], [7.826, 10.09, 11.959], [2.716, 5.171, 14.413], [9.164, 2.398, 15.256], [0.781, 1.216, 14.762], [9.338, 0.567, 13.912], [7.487, 7.735, 15.255], [9.428, 4.437, 19.022], [4.164, 5.755, 15.778], [3.956, 10.368, 14.777], [9.308, 5.602, 12.576]]}, "notes_on_the_results": {"known_limit": "Where our DFT code holds a lanthanide's 4f shell in the core, it uses pslibrary's PAW files with an added f projector. That projector was set by agreement with VASP, so a repeat in VASP isn't wholly independent. "}, "run_times": ["melt and quench of 2 cells with the learned potential PET-MAD, 64 runs (162 atoms): 2,444 to 7,464 s each on 4 vCPUs (AMD EPYC, Intel Xeon).", "r²SCAN relaxation in our DFT code, 128 runs (162 atoms): 111 to 1,557 s each on 16 vCPUs (AMD EPYC, Intel Xeon).", "HSE06 single point in our DFT code, 4 runs (162 atoms): 434 to 1,188 s each on 16 vCPUs (AMD EPYC, Intel Xeon)."]}